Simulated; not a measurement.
{"formula": "BaYPd2Al4", "space_group": "Amm2", "property": "Bader charges", "method": {"name": "r²SCAN, with Bader's analysis of the density", "program": "our DFT code", "known_error": "In our tests on over 100 crystals, our DFT code's and VASP's mean charges of an element differed by 0.01 e in the median, and by about 0.3 e at most, in perchlorates, where our DFT code's match a calculation with all the electrons."}, "notes": ["Sites are numbered by element in the order of the structure's list, and are given only where an element's atoms differ by 0.05 e or more.", "A Bader charge is not an oxidation state: in a salt it's usually smaller, and in an alloy it also counts how the atoms share the space.", "Our own script averages the atoms' charges, and gives any maximum of the density on a bond between two like atoms of a non-metal or metalloid to those atoms.", "Electrons between the atoms, as in an electride, count as an atom's unless the density has a maximum there."], "structure": {"cell": {"a": 7.356, "b": 4.218, "c": 11.254}, "sites": [["Ba", "2a", 0, 0, 0], ["Y", "2b", 0.5, 0, 0.1009], ["Pd", "2a", 0, 0, 0.2703], ["Pd", "2b", 0.5, 0, 0.8325], ["Al", "4c", 0.2025, 0, 0.722], ["Al", "4c", 0.3174, 0, 0.3724]], "relaxed_in": "r²SCAN", "starting_structure": "a calculated one from the Open Quantum Materials Database"}, "values": {"mean_charges_e": {"Ba": 1.11, "Y": 1.64, "Pd": -3.07, "Al": 0.85}, "charges_of_unlike_sites_e": {"Pd1": -2.56, "Pd2": -3.57, "Al1": 0.69, "Al2": 1.0}, "mean_basin_volumes_Å3": {"Ba": 25.9, "Y": 18.9, "Pd": 32.6, "Al": 16.1}}, "ground_state": {"method": "r²SCAN", "program": "our DFT code", "energy_above_hull_meV_per_atom": 104, "magnetic_order": "none"}, "run_times": {"this_property": ["Our DFT code, r²SCAN single point with Bader charges (8 atoms, 540 k-points): 33 s on 4 vCPUs (Intel Xeon)."]}}